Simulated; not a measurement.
{"material": "amorphous Ti₀.₇Zr₀.₃O₂ on InSb", "family": "amorphous insulators on silicon, germanium and other cubic channels", "design": {"channel": "InSb", "host": "Ti", "guest": "Zr", "share": 0.3, "nitrogen": 0}, "what": "one periodic stack of amorphous Ti₀.₇Zr₀.₃O₂ and InSb(001), with two interfaces", "formula": "In48Ti42Zr18O132Sb40", "method": "A stack is periodic, with two abrupt interfaces on InSb(001), and has no native oxide, interlayer, hydrogen or fixed charge. Both of the channel's faces end in In. The insulator has just enough extra anions to take the electrons of the faces' cut bonds. The insulator was melted and quenched between the faces by the learned potential PET-MAD, with every mass set to 25 u, under restraints that keep the channel whole, its back bonds free of anions, the anions apart and the film unpolarised. Then r²SCAN relaxed it for up to about eight steps at one k-point, with the channel's inner planes held, and lined up the two sides by the potentials at their atoms. The insulator's edges are medians over 6 cells of the glass alone, which PET-MAD quenched and r²SCAN relaxed. They are from PBE0 with 1/ε∞ of exact exchange, in one snapshot of PET-MAD's zero-point and 300 K vibrations. The channel's edges are HSE06's at r²SCAN's lattice, with the valence edge raised as spin–orbit coupling raises r²SCAN's. The code is our DFT code, but for the channel's lattice and spin–orbit shift and the glass's ε∞, which are VASP's.", "check_against_measurements": {"summary": "This method failed its check, against internal photoemission from one group on 12 channels and photoemission from seven groups on silicon. Between channels, a change in the insulator's conduction edge over the channel's valence edge was 0.68 eV off (root mean square), where 0.5 was allowed and predicting no change gives 0.70. A change of insulator was 0.69 eV off for electrons, against 0.64, and 0.87 for holes, against 0.92. Without silica, both were about twice as far off as predicting no change. Against internal photoemission, the conduction edges of insulators other than silica lay 0.5 eV too low on silicon, on average, and 0.5 eV too high on germanium. Barriers for holes were 0.7 eV too high on average, and Al₂O₃'s and HfO₂'s on silicon 0.9 to 2.3 eV too high. Nine of the alloy channels weren't compared, SiGe among them. The channel's gap, which the barrier for electrons subtracts, is unchecked, as are the density, the permittivity and the bonds.", "properties": {}}, "caveats": ["The potential feels no long-range field, and it sets where the ions near the interface end up, and so the interface's dipole. Melting eight pairs again in r²SCAN moved their mean barriers by up to 0.7 eV, and the standard errors leave that out.", "A stack has a gap if r²SCAN gives it over 0.3 eV at its one k-point. The others are averaged in, and the mean is unsound if they are the majority.", "By our own rule, a cell is partly crystallised if its cations' strongest Bragg peak is over half a perfect crystal's. Glassy ones have 0.15 to 0.4 of it, and some lie between.", "The hybrid's gaps of these glasses can miss those of real films by about 2 eV either way. Silica's is 9.9 eV against a measured 8.9 (Afanas'ev and Stesmans, 2000)."], "caution": "Some of these results are doubtful; see the notes after them.", "this_stack": {"electron_barrier_ev": 2.015, "hole_barrier_ev": 2.577, "r2scan_gap_at_one_k_point_ev": 0.966}, "mean_of_all_stacks": {"electron_barrier_ev": 1.8, "hole_barrier_ev": 2.793, "percent_with_a_gap": 100.0}, "partly_crystallised": false, "strongest_bragg_peak_of_the_cations": 0.244, "mean_atom_of_the_channel_faces": {"bonds_to_insulator_anions": 2.312, "bonds_to_insulator_cations": 0.25, "bonds_along_the_face": 0.0, "share_with_under_four_bonds": 0.062}, "largest_force_left_ev_angstrom": 0.368, "quench_ps": 14.4, "structure_from_learned_potential": {"lattice_angstrom": [[13.113, 0.0, 0.0], [0.0, 13.113, 0.0], [0.0, 0.0, 32.761]], "sites_fractional": [["In", 0.9896, 0.0033, 0.4902], ["In", 0.223, 0.2367, 0.5215], ["In", 0.9715, 0.4818, 0.5076], ["In", 0.2464, 0.7369, 0.4898], ["In", 0.4922, 0.0029, 0.5122], ["In", 0.7696, 0.2885, 0.5036], ["In", 0.5184, 0.5041, 0.4862], ["In", 0.7741, 0.795, 0.4909], ["Sb", 0.1222, 0.3686, 0.4588], ["Sb", 0.3733, 0.1394, 0.4611], ["Sb", 0.1343, 0.8863, 0.446], ["Sb", 0.3824, 0.6256, 0.4436], ["Sb", 0.6428, 0.3732, 0.4437], ["Sb", 0.8705, 0.1444, 0.4499], ["Sb", 0.6182, 0.8959, 0.4498], ["Sb", 0.8781, 0.6283, 0.4545], ["In", 0.0064, 0.2552, 0.4007], ["In", 0.2641, 0.0135, 0.4019], ["In", 0.0059, 0.7521, 0.4021], ["In", 0.2436, 0.493, 0.402], ["In", 0.4997, 0.2443, 0.4025], ["In", 0.7532, 0.0082, 0.3998], ["In", 0.5083, 0.7601, 0.3989], ["In", 0.7612, 0.5108, 0.3993], ["Sb", 0.125, 0.125, 0.3502], ["Sb", 0.375, 0.375, 0.3502], ["Sb", 0.125, 0.625, 0.3502], ["Sb", 0.375, 0.875, 0.3502], ["Sb", 0.625, 0.125, 0.3502], ["Sb", 0.875, 0.375, 0.3502], ["Sb", 0.625, 0.625, 0.3502], ["Sb", 0.875, 0.875, 0.3502], ["In", 0.0, 0.0, 0.3002], ["In", 0.25, 0.25, 0.3002], ["In", 0.0, 0.5, 0.3002], ["In", 0.25, 0.75, 0.3002], ["In", 0.5, 0.0, 0.3002], ["In", 0.75, 0.25, 0.3002], ["In", 0.5, 0.5, 0.3002], ["In", 0.75, 0.75, 0.3002], ["Sb", 0.125, 0.375, 0.2502], ["Sb", 0.375, 0.125, 0.2502], ["Sb", 0.125, 0.875, 0.2502], ["Sb", 0.375, 0.625, 0.2502], ["Sb", 0.625, 0.375, 0.2502], ["Sb", 0.875, 0.125, 0.2502], ["Sb", 0.625, 0.875, 0.2502], ["Sb", 0.875, 0.625, 0.2502], ["In", 0.0, 0.25, 0.2001], ["In", 0.25, 0.0, 0.2001], ["In", 0.0, 0.75, 0.2001], ["In", 0.25, 0.5, 0.2001], ["In", 0.5, 0.25, 0.2001], ["In", 0.75, 0.0, 0.2001], ["In", 0.5, 0.75, 0.2001], ["In", 0.75, 0.5, 0.2001], ["Sb", 0.125, 0.125, 0.1501], ["Sb", 0.375, 0.375, 0.1501], ["Sb", 0.125, 0.625, 0.1501], ["Sb", 0.375, 0.875, 0.1501], ["Sb", 0.625, 0.125, 0.1501], ["Sb", 0.875, 0.375, 0.1501], ["Sb", 0.625, 0.625, 0.1501], ["Sb", 0.875, 0.875, 0.1501], ["In", 0.9976, 0.0027, 0.0972], ["In", 0.2544, 0.2457, 0.0988], ["In", 0.003, 0.4979, 0.1014], ["In", 0.2584, 0.744, 0.0989], ["In", 0.499, 0.9975, 0.0992], ["In", 0.743, 0.2577, 0.1009], ["In", 0.4985, 0.4997, 0.1003], ["In", 0.7471, 0.7559, 0.0992], ["Sb", 0.1379, 0.3858, 0.0498], ["Sb", 0.3768, 0.1219, 0.0453], ["Sb", 0.1272, 0.8651, 0.0515], ["Sb", 0.377, 0.6138, 0.0443], ["Sb", 0.6093, 0.3695, 0.0497], ["Sb", 0.8768, 0.1514, 0.0509], ["Sb", 0.6303, 0.8889, 0.0472], ["Sb", 0.8668, 0.6121, 0.0547], ["In", 0.9985, 0.2896, 0.9985], ["In", 0.2265, 0.0085, 0.0012], ["In", 0.9864, 0.7411, 0.0062], ["In", 0.2691, 0.475, 0.9886], ["In", 0.4842, 0.2567, 0.9905], ["In", 0.7147, 0.0738, 0.0037], ["In", 0.5348, 0.7228, 0.0044], ["In", 0.7344, 0.4951, 0.0008], ["Zr", 0.0621, 0.6227, 0.8262], ["O", 0.5267, 0.9805, 0.6807], ["O", 0.2583, 0.4128, 0.554], ["O", 0.8985, 0.8806, 0.5108], ["O", 0.703, 0.3407, 0.8762], ["O", 0.5352, 0.8021, 0.8666], ["O", 0.3497, 0.3423, 0.9735], ["O", 0.6068, 0.5629, 0.5323], ["O", 0.7562, 0.6674, 0.8907], ["O", 0.9787, 0.901, 0.9941], ["O", 0.5088, 0.277, 0.5832], ["O", 0.2735, 0.2181, 0.8564], ["O", 0.5171, 0.7585, 0.7033], ["O", 0.415, 0.9611, 0.7675], ["O", 0.7644, 0.7814, 0.6914], ["O", 0.7948, 0.9969, 0.9615], ["O", 0.2558, 0.513, 0.7069], ["O", 0.4543, 0.776, 0.9538], ["Ti", 0.6698, 0.7742, 0.5916], ["Ti", 0.7435, 0.7086, 0.9438], ["O", 0.4276, 0.1594, 0.7245], ["Zr", 0.7101, 0.3538, 0.809], ["O", 0.9754, 0.1537, 0.742], ["Ti", 0.6959, 0.1049, 0.8413], ["Ti", 0.1683, 0.9981, 0.5573], ["O", 0.9001, 0.5183, 0.6195], ["O", 0.6578, 0.8172, 0.9424], ["O", 0.1742, 0.4703, 0.6277], ["O", 0.0759, 0.7624, 0.7981], ["O", 0.8929, 0.2039, 0.5923], ["O", 0.7863, 0.4212, 0.6692], ["O", 0.6722, 0.7916, 0.5391], ["O", 0.531, 0.9547, 0.5684], ["Ti", 0.4271, 0.0204, 0.7169], ["O", 0.6884, 0.4302, 0.5949], ["O", 0.9587, 0.722, 0.5696], ["Zr", 0.0781, 0.8324, 0.6638], ["Ti", 0.0324, 0.1621, 0.593], ["O", 0.0428, 0.6416, 0.9611], ["O", 0.4079, 0.0636, 0.6182], ["O", 0.8749, 0.7461, 0.7672], ["Ti", 0.607, 0.5551, 0.5847], ["Ti", 0.7639, 0.1258, 0.586], ["O", 0.3169, 0.6998, 0.7619], ["Ti", 0.9187, 0.476, 0.6769], ["O", 0.2892, 0.1929, 0.6612], ["O", 0.7058, 0.4166, 0.7532], ["Ti", 0.8317, 0.7681, 0.8554], ["O", 0.8173, 0.0102, 0.569], ["O", 0.5418, 0.6849, 0.5985], ["Ti", 0.942, 0.4081, 0.8365], ["O", 0.1876, 0.4083, 0.8556], ["Zr", 0.9937, 0.2493, 0.6923], ["Ti", 0.3266, 0.1243, 0.8194], ["Zr", 0.6508, 0.8844, 0.6967], ["O", 0.2222, 0.8683, 0.759], ["O", 0.9864, 0.9873, 0.9165], ["O", 0.0557, 0.1535, 0.6499], ["Zr", 0.426, 0.4717, 0.6698], ["O", 0.0948, 0.2743, 0.5693], ["O", 0.6407, 0.8854, 0.7565], ["Ti", 0.2785, 0.8278, 0.5959], ["Ti", 0.5187, 0.2597, 0.7038], ["O", 0.9941, 0.1828, 0.9547], ["O", 0.2304, 0.4017, 0.7683], ["O", 0.3134, 0.2314, 0.7822], ["O", 0.9568, 0.3912, 0.7224], ["O", 0.0163, 0.481, 0.7986], ["O", 0.9881, 0.9141, 0.6286], ["Ti", 0.5213, 0.6629, 0.7505], ["O", 0.1747, 0.0924, 0.5979], ["Ti", 0.4859, 0.6974, 0.6513], ["O", 0.3692, 0.3625, 0.6327], ["O", 0.3639, 0.6182, 0.6506], ["O", 0.6438, 0.2151, 0.7162], ["O", 0.5111, 0.612, 0.8128], ["O", 0.3916, 0.412, 0.8754], ["Zr", 0.0983, 0.4549, 0.7377], ["O", 0.7273, 0.0245, 0.7065], ["O", 0.9088, 0.8863, 0.8263], ["O", 0.3175, 0.9852, 0.6912], ["O", 0.0963, 0.2612, 0.7999], ["O", 0.1118, 0.9624, 0.6982], ["Zr", 0.6868, 0.4995, 0.7052], ["O", 0.5262, 0.3279, 0.9315], ["O", 0.4403, 0.4035, 0.5214], ["Ti", 0.5343, 0.8454, 0.9211], ["O", 0.493, 0.7813, 0.7883], ["O", 0.0026, 0.3146, 0.8742], ["O", 0.0226, 0.4188, 0.9533], ["O", 0.7043, 0.1894, 0.544], ["O", 0.8138, 0.0789, 0.8698], ["Ti", 0.8532, 0.0591, 0.7343], ["O", 0.8041, 0.8151, 0.6032], ["Ti", 0.4959, 0.4921, 0.8461], ["Ti", 0.975, 0.5459, 0.9357], ["O", 0.6185, 0.1552, 0.8876], ["Zr", 0.8737, 0.67, 0.6142], ["Zr", 0.9218, 0.8992, 0.5748], ["O", 0.6307, 0.9878, 0.8321], ["O", 0.4386, 0.5512, 0.7356], ["O", 0.6854, 0.0707, 0.6287], ["O", 0.718, 0.784, 0.8235], ["Ti", 0.2146, 0.3133, 0.8137], ["Ti", 0.1608, 0.7385, 0.7495], ["Zr", 0.1965, 0.5978, 0.6591], ["O", 0.0935, 0.8645, 0.554], ["Zr", 0.1991, 0.0561, 0.6612], ["O", 0.5641, 0.4038, 0.8169], ["O", 0.7241, 0.6381, 0.6019], ["O", 0.1038, 0.6739, 0.5067], ["O", 0.5723, 0.3928, 0.6763], ["Ti", 0.1594, 0.0018, 0.7536], ["O", 0.0549, 0.5429, 0.6893], ["O", 0.134, 0.3187, 0.7064], ["O", 0.8463, 0.8655, 0.896], ["Zr", 0.9661, 0.1698, 0.8033], ["O", 0.9526, 0.7227, 0.6616], ["Ti", 0.3526, 0.8383, 0.7816], ["O", 0.3311, 0.235, 0.5695], ["O", 0.181, 0.0794, 0.514], ["O", 0.1988, 0.9088, 0.6303], ["Ti", 0.0999, 0.721, 0.5573], ["O", 0.8782, 0.3004, 0.8092], ["Ti", 0.9662, 0.8534, 0.7747], ["O", 0.0142, 0.046, 0.5575], ["Ti", 0.3893, 0.2017, 0.62], ["Ti", 0.2821, 0.5301, 0.8708], ["Ti", 0.1002, 0.3828, 0.903], ["O", 0.4036, 0.352, 0.7132], ["O", 0.4331, 0.0735, 0.8498], ["O", 0.6033, 0.8484, 0.635], ["O", 0.8519, 0.7679, 0.9672], ["O", 0.9372, 0.6826, 0.8509], ["O", 0.2341, 0.0388, 0.8031], ["O", 0.8473, 0.1669, 0.687], ["O", 0.957, 0.3479, 0.6451], ["O", 0.1902, 0.7276, 0.6947], ["O", 0.3355, 0.5211, 0.8147], ["O", 0.7213, 0.3963, 0.9488], ["O", 0.6738, 0.2092, 0.8071], ["O", 0.5921, 0.5245, 0.8847], ["O", 0.8343, 0.0864, 0.7887], ["O", 0.2947, 0.9286, 0.5588], ["O", 0.1836, 0.6223, 0.8613], ["Ti", 0.4912, 0.0947, 0.8982], ["Ti", 0.6478, 0.2819, 0.9248], ["Ti", 0.4438, 0.7145, 0.8433], ["O", 0.6588, 0.6304, 0.979], ["Ti", 0.8742, 0.7219, 0.7123], ["O", 0.0454, 0.9868, 0.7804], ["O", 0.8625, 0.3846, 0.541], ["Ti", 0.6142, 0.861, 0.8087], ["O", 0.1944, 0.1237, 0.7252], ["O", 0.3377, 0.8079, 0.834], ["Zr", 0.2759, 0.2602, 0.7208], ["O", 0.6438, 0.6209, 0.7436], ["O", 0.506, 0.9799, 0.9274], ["O", 0.8366, 0.5541, 0.9451], ["O", 0.4023, 0.8299, 0.6241], ["O", 0.6344, 0.1864, 0.9717], ["O", 0.8977, 0.9325, 0.7336], ["O", 0.2565, 0.7298, 0.5546], ["Ti", 0.139, 0.4165, 0.5805], ["Ti", 0.9143, 0.9863, 0.8674], ["O", 0.817, 0.4702, 0.8429], ["O", 0.5195, 0.215, 0.6523], ["O", 0.4989, 0.4678, 0.6022], ["O", 0.031, 0.7877, 0.7255], ["O", 0.0154, 0.0915, 0.854], ["O", 0.7192, 0.2595, 0.6271], ["O", 0.3938, 0.618, 0.8795], ["O", 0.1702, 0.2702, 0.9213], ["Ti", 0.3092, 0.5526, 0.7614], ["Ti", 0.3963, 0.3765, 0.5702], ["Zr", 0.7329, 0.4909, 0.8964], ["Ti", 0.4896, 0.947, 0.6204], ["Zr", 0.8338, 0.3641, 0.6055], ["Ti", 0.5933, 0.3363, 0.619], ["O", 0.2342, 0.4691, 0.9247], ["O", 0.0109, 0.5094, 0.8816], ["O", 0.1531, 0.5969, 0.768], ["O", 0.1856, 0.0524, 0.9454], ["O", 0.4043, 0.1749, 0.9269], ["Ti", 0.8928, 0.912, 0.9519], ["O", 0.557, 0.5816, 0.6676], ["Zr", 0.0802, 0.1235, 0.915], ["O", 0.1486, 0.7162, 0.6176], ["Ti", 0.7128, 0.148, 0.674], ["Zr", 0.3295, 0.308, 0.9123], ["O", 0.06, 0.5122, 0.5579], ["O", 0.8366, 0.5841, 0.7035]]}, "structure_after_r2scan": {"lattice_angstrom": [[13.113, 0.0, 0.0], [0.0, 13.113, 0.0], [0.0, 0.0, 32.761]], "sites_fractional": [["In", 0.9908, 0.9939, 0.488], ["In", 0.2163, 0.2265, 0.5182], ["In", 0.9514, 0.453, 0.5051], ["In", 0.2501, 0.7333, 0.4965], ["In", 0.5436, 0.0453, 0.5101], ["In", 0.7558, 0.2582, 0.5018], ["In", 0.5089, 0.4911, 0.4887], ["In", 0.7664, 0.7866, 0.4907], ["Sb", 0.1168, 0.3622, 0.4573], ["Sb", 0.38, 0.1397, 0.4623], ["Sb", 0.137, 0.8741, 0.4467], ["Sb", 0.3815, 0.6235, 0.4468], ["Sb", 0.6366, 0.3667, 0.4447], ["Sb", 0.8731, 0.1358, 0.4477], ["Sb", 0.6191, 0.8974, 0.4493], ["Sb", 0.874, 0.62, 0.456], ["In", 0.0051, 0.2541, 0.399], ["In", 0.2652, 0.0111, 0.4039], ["In", 0.0018, 0.7455, 0.4027], ["In", 0.2411, 0.4924, 0.4033], ["In", 0.4952, 0.2433, 0.4014], ["In", 0.7518, 0.0045, 0.3987], ["In", 0.5053, 0.7581, 0.4], ["In", 0.7567, 0.5064, 0.4], ["Sb", 0.125, 0.125, 0.3502], ["Sb", 0.375, 0.375, 0.3502], ["Sb", 0.125, 0.625, 0.3502], ["Sb", 0.375, 0.875, 0.3502], ["Sb", 0.625, 0.125, 0.3502], ["Sb", 0.875, 0.375, 0.3502], ["Sb", 0.625, 0.625, 0.3502], ["Sb", 0.875, 0.875, 0.3502], ["In", 0.0, 0.0, 0.3002], ["In", 0.25, 0.25, 0.3002], ["In", 0.0, 0.5, 0.3002], ["In", 0.25, 0.75, 0.3002], ["In", 0.5, 0.0, 0.3002], ["In", 0.75, 0.25, 0.3002], ["In", 0.5, 0.5, 0.3002], ["In", 0.75, 0.75, 0.3002], ["Sb", 0.125, 0.375, 0.2502], ["Sb", 0.375, 0.125, 0.2502], ["Sb", 0.125, 0.875, 0.2502], ["Sb", 0.375, 0.625, 0.2502], ["Sb", 0.625, 0.375, 0.2502], ["Sb", 0.875, 0.125, 0.2502], ["Sb", 0.625, 0.875, 0.2502], ["Sb", 0.875, 0.625, 0.2502], ["In", 0.0, 0.25, 0.2001], ["In", 0.25, 0.0, 0.2001], ["In", 0.0, 0.75, 0.2001], ["In", 0.25, 0.5, 0.2001], ["In", 0.5, 0.25, 0.2001], ["In", 0.75, 0.0, 0.2001], ["In", 0.5, 0.75, 0.2001], ["In", 0.75, 0.5, 0.2001], ["Sb", 0.125, 0.125, 0.1501], ["Sb", 0.375, 0.375, 0.1501], ["Sb", 0.125, 0.625, 0.1501], ["Sb", 0.375, 0.875, 0.1501], ["Sb", 0.625, 0.125, 0.1501], ["Sb", 0.875, 0.375, 0.1501], ["Sb", 0.625, 0.625, 0.1501], ["Sb", 0.875, 0.875, 0.1501], ["In", 0.0011, 0.9993, 0.0976], ["In", 0.253, 0.2459, 0.0978], ["In", 0.999, 0.5001, 0.1009], ["In", 0.255, 0.7493, 0.0994], ["In", 0.4945, 0.0001, 0.0981], ["In", 0.7508, 0.2513, 0.1013], ["In", 0.494, 0.5036, 0.1011], ["In", 0.7457, 0.7572, 0.0993], ["Sb", 0.1273, 0.3808, 0.0489], ["Sb", 0.3656, 0.1168, 0.0421], ["Sb", 0.1256, 0.8638, 0.0487], ["Sb", 0.371, 0.6175, 0.0454], ["Sb", 0.6196, 0.3781, 0.0541], ["Sb", 0.8805, 0.1428, 0.049], ["Sb", 0.6268, 0.8884, 0.0464], ["Sb", 0.8654, 0.6166, 0.0533], ["In", 0.0026, 0.2722, 0.9946], ["In", 0.2144, 0.0026, 0.9922], ["In", 0.9844, 0.7404, 0.0023], ["In", 0.2529, 0.4854, 0.9916], ["In", 0.4866, 0.2689, 0.0034], ["In", 0.7163, 0.0653, 0.0032], ["In", 0.5282, 0.7229, 0.0049], ["In", 0.7314, 0.5032, 0.9999], ["Zr", 0.0476, 0.605, 0.8255], ["O", 0.5188, 0.9664, 0.6818], ["O", 0.2367, 0.3828, 0.552], ["O", 0.8887, 0.878, 0.5088], ["O", 0.6865, 0.3254, 0.8804], ["O", 0.5199, 0.7875, 0.8665], ["O", 0.3473, 0.3566, 0.9839], ["O", 0.5997, 0.5498, 0.5341], ["O", 0.7446, 0.6583, 0.8917], ["O", 0.9864, 0.8958, 0.9843], ["O", 0.4939, 0.2601, 0.5833], ["O", 0.1955, 0.177, 0.8524], ["O", 0.5085, 0.7422, 0.7028], ["O", 0.4105, 0.932, 0.7634], ["O", 0.7419, 0.7523, 0.693], ["O", 0.7965, 0.9972, 0.9584], ["O", 0.2538, 0.4894, 0.7038], ["O", 0.4478, 0.7612, 0.9526], ["Ti", 0.6721, 0.7556, 0.5931], ["Ti", 0.7306, 0.7194, 0.9417], ["O", 0.4104, 0.1415, 0.7257], ["Zr", 0.6952, 0.3341, 0.8128], ["O", 0.9638, 0.1264, 0.7371], ["Ti", 0.6632, 0.0909, 0.8489], ["Ti", 0.159, 0.9871, 0.5525], ["O", 0.8889, 0.4954, 0.6206], ["O", 0.6441, 0.8274, 0.9392], ["O", 0.1576, 0.4444, 0.6259], ["O", 0.0663, 0.7404, 0.7958], ["O", 0.8656, 0.181, 0.5884], ["O", 0.7712, 0.3953, 0.6693], ["O", 0.6706, 0.7786, 0.541], ["O", 0.5365, 0.9657, 0.5639], ["Ti", 0.4142, 0.0017, 0.7156], ["O", 0.6764, 0.4101, 0.5956], ["O", 0.9534, 0.7121, 0.5626], ["Zr", 0.0675, 0.8041, 0.6623], ["Ti", 0.0104, 0.1404, 0.5912], ["O", 0.0339, 0.6329, 0.9585], ["O", 0.4015, 0.0463, 0.6179], ["O", 0.8651, 0.7207, 0.7659], ["Ti", 0.6032, 0.5379, 0.5863], ["Ti", 0.736, 0.1016, 0.5838], ["O", 0.3045, 0.6752, 0.7611], ["Ti", 0.9025, 0.4533, 0.676], ["O", 0.2732, 0.1733, 0.66], ["O", 0.6928, 0.3918, 0.7557], ["Ti", 0.8197, 0.7554, 0.8533], ["O", 0.7972, 0.987, 0.5752], ["O", 0.5434, 0.6691, 0.6023], ["Ti", 0.9305, 0.3907, 0.8383], ["O", 0.1777, 0.3943, 0.8541], ["Zr", 0.9807, 0.2272, 0.6898], ["Ti", 0.288, 0.1047, 0.8215], ["Zr", 0.6332, 0.8601, 0.6979], ["O", 0.2143, 0.8416, 0.7529], ["O", 0.9774, 0.9818, 0.9078], ["O", 0.0364, 0.1278, 0.6477], ["Zr", 0.4102, 0.4568, 0.6722], ["O", 0.0724, 0.2499, 0.5678], ["O", 0.6319, 0.8808, 0.758], ["Ti", 0.3019, 0.8434, 0.5943], ["Ti", 0.5022, 0.2404, 0.7054], ["O", 0.9961, 0.1765, 0.947], ["O", 0.2151, 0.3828, 0.7677], ["O", 0.284, 0.212, 0.785], ["O", 0.9386, 0.3633, 0.7214], ["O", 0.9937, 0.4672, 0.7983], ["O", 0.9888, 0.8895, 0.6245], ["Ti", 0.5101, 0.6395, 0.7516], ["O", 0.1571, 0.0703, 0.5965], ["Ti", 0.4729, 0.6779, 0.6517], ["O", 0.3561, 0.3503, 0.6322], ["O", 0.3521, 0.6013, 0.6488], ["O", 0.6295, 0.1898, 0.7159], ["O", 0.4988, 0.5936, 0.8121], ["O", 0.3816, 0.3982, 0.8776], ["Zr", 0.0766, 0.4266, 0.7399], ["O", 0.7183, 0.9999, 0.699], ["O", 0.8945, 0.8691, 0.8228], ["O", 0.3013, 0.9695, 0.6912], ["O", 0.0602, 0.2693, 0.7914], ["O", 0.099, 0.939, 0.6942], ["Zr", 0.674, 0.4733, 0.7073], ["O", 0.5022, 0.312, 0.9388], ["O", 0.4246, 0.3975, 0.5244], ["Ti", 0.5157, 0.8398, 0.9195], ["O", 0.484, 0.762, 0.7872], ["O", 0.0029, 0.2979, 0.8736], ["O", 0.0178, 0.4088, 0.9526], ["O", 0.6734, 0.1407, 0.5342], ["O", 0.7913, 0.0617, 0.8663], ["Ti", 0.8423, 0.0343, 0.7285], ["O", 0.8077, 0.7909, 0.6032], ["Ti", 0.4818, 0.4746, 0.846], ["Ti", 0.9674, 0.5342, 0.9342], ["O", 0.5878, 0.1446, 0.8935], ["Zr", 0.879, 0.6481, 0.6091], ["Zr", 0.9146, 0.8816, 0.5722], ["O", 0.603, 0.9725, 0.8364], ["O", 0.4272, 0.5282, 0.7371], ["O", 0.6437, 0.0548, 0.6248], ["O", 0.7026, 0.772, 0.823], ["Ti", 0.1819, 0.2947, 0.8133], ["Ti", 0.1497, 0.713, 0.7475], ["Zr", 0.1796, 0.5693, 0.6582], ["O", 0.087, 0.8573, 0.5496], ["Zr", 0.1841, 0.0353, 0.6583], ["O", 0.5481, 0.3827, 0.8179], ["O", 0.7268, 0.617, 0.5999], ["O", 0.121, 0.6514, 0.5149], ["O", 0.5583, 0.3736, 0.6787], ["Ti", 0.1504, 0.9755, 0.7481], ["O", 0.0417, 0.5151, 0.6905], ["O", 0.1195, 0.2983, 0.7048], ["O", 0.8339, 0.8536, 0.8934], ["Zr", 0.9397, 0.1587, 0.7967], ["O", 0.9333, 0.7022, 0.6618], ["Ti", 0.3407, 0.8161, 0.7786], ["O", 0.3184, 0.2157, 0.5692], ["O", 0.1561, 0.0754, 0.51], ["O", 0.1997, 0.8798, 0.6289], ["Ti", 0.099, 0.7164, 0.561], ["O", 0.8575, 0.2848, 0.8119], ["Ti", 0.9558, 0.8316, 0.7715], ["O", 0.9938, 0.0307, 0.5552], ["Ti", 0.3764, 0.1798, 0.6195], ["Ti", 0.271, 0.5163, 0.8699], ["Ti", 0.0972, 0.3701, 0.9038], ["O", 0.3874, 0.3305, 0.7135], ["O", 0.4059, 0.0745, 0.8488], ["O", 0.6167, 0.8474, 0.6324], ["O", 0.8436, 0.7676, 0.9657], ["O", 0.9256, 0.669, 0.8506], ["O", 0.2315, 0.0033, 0.7965], ["O", 0.8286, 0.1495, 0.6837], ["O", 0.9432, 0.3233, 0.6426], ["O", 0.1779, 0.7012, 0.6918], ["O", 0.3266, 0.5005, 0.8145], ["O", 0.6926, 0.3979, 0.951], ["O", 0.6586, 0.1891, 0.8112], ["O", 0.5779, 0.5117, 0.8839], ["O", 0.8204, 0.0673, 0.7812], ["O", 0.2898, 0.9377, 0.5533], ["O", 0.1722, 0.6062, 0.859], ["Ti", 0.4563, 0.088, 0.8992], ["Ti", 0.6301, 0.2753, 0.9299], ["Ti", 0.4323, 0.6988, 0.8423], ["O", 0.6532, 0.6371, 0.9773], ["Ti", 0.8544, 0.6951, 0.7116], ["O", 0.0385, 0.9551, 0.7759], ["O", 0.841, 0.358, 0.5396], ["Ti", 0.5981, 0.8491, 0.8084], ["O", 0.1764, 0.1037, 0.7231], ["O", 0.3258, 0.7894, 0.8315], ["Zr", 0.2597, 0.2388, 0.7203], ["O", 0.6323, 0.598, 0.7447], ["O", 0.4661, 0.9688, 0.9262], ["O", 0.8307, 0.5361, 0.9444], ["O", 0.4226, 0.8298, 0.6216], ["O", 0.6385, 0.1871, 0.9755], ["O", 0.8841, 0.9057, 0.73], ["O", 0.2597, 0.7354, 0.5627], ["Ti", 0.1172, 0.389, 0.5796], ["Ti", 0.8985, 0.9755, 0.8614], ["O", 0.8049, 0.4515, 0.8464], ["O", 0.5021, 0.2012, 0.6534], ["O", 0.4928, 0.4506, 0.6037], ["O", 0.0231, 0.7651, 0.7239], ["O", 0.9935, 0.0814, 0.8449], ["O", 0.6998, 0.2357, 0.6236], ["O", 0.3813, 0.6042, 0.8784], ["O", 0.1742, 0.2674, 0.9238], ["Ti", 0.2941, 0.5266, 0.761], ["Ti", 0.379, 0.3581, 0.572], ["Zr", 0.7182, 0.4825, 0.898], ["Ti", 0.5188, 0.9545, 0.617], ["Zr", 0.8181, 0.3391, 0.6049], ["Ti", 0.5742, 0.3232, 0.6201], ["O", 0.2279, 0.4631, 0.9257], ["O", 0.0015, 0.4944, 0.8803], ["O", 0.1408, 0.5713, 0.7661], ["O", 0.1767, 0.0409, 0.9352], ["O", 0.3687, 0.1678, 0.9255], ["Ti", 0.8904, 0.9089, 0.9464], ["O", 0.5417, 0.5626, 0.6701], ["Zr", 0.0782, 0.1198, 0.904], ["O", 0.1068, 0.6741, 0.6175], ["Ti", 0.693, 0.1272, 0.6733], ["Zr", 0.333, 0.3166, 0.9253], ["O", 0.0319, 0.4769, 0.5572], ["O", 0.822, 0.5559, 0.7051]]}, "definitions": "The barrier for holes is the channel's valence edge less the insulator's, and that for electrons is the insulator's conduction edge less the channel's. By our own rule, the glass's valence edge passes over one filled level for every 20 anions, which in oxides usually puts it 0.2 to 0.7 eV under the highest, and with nitrogen can put it further. Its conduction edge passes over up to as many empty levels that are spread over fewer than ten atoms.", "notes_on_the_results": {"caveats": ["The channel has next to no gap in this calculation, and any that the real one has would lower the barrier for electrons."]}, "run_times": ["r²SCAN and HSE06 on the channel's crystal in our DFT code (8 atoms): 59 s on 16 vCPUs (AMD EPYC).", "melt, quench and vibrations of the glass with PET-MAD, 6 runs (102 atoms): 931 to 2,815 s each on 4 vCPUs (AMD EPYC, Intel Xeon).", "r²SCAN relaxation of the glass in our DFT code, 6 runs (102 atoms): 165 to 732 s each on 16 vCPUs (AMD EPYC, Intel Xeon).", "levels of the glass in our DFT code, once with HSE06 and twice with dielectric-dependent PBE0, 6 runs (102 atoms): 257 to 531 s each on 16 vCPUs (AMD EPYC, Intel Xeon).", "melt and quench of the insulator on the channel with PET-MAD, 10 runs (280 atoms): 704 to 1,795 s each on 16 vCPUs (AMD EPYC, Intel Xeon).", "r²SCAN relaxation of the stack in our DFT code, 10 runs (280 atoms): 520 to 1,138 s each on 16 vCPUs (AMD EPYC, Intel Xeon)."]}